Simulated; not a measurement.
{"material": "amorphous Hf₀.₈Al₀.₂O₁.₉ on monolayer MoSe₂", "family": "amorphous insulators on monolayer channels", "design": {"channel": "MoSe2", "host": "Hf", "guest": "Al", "share": 0.2, "nitrogen": 0}, "what": "one periodic stack of amorphous Hf₀.₈Al₀.₂O₁.₉ and monolayer MoSe₂, with two interfaces", "formula": "Al8Hf32Mo12H8O80Se24", "method": "A stack is periodic, with one perfect trigonal prismatic sheet of 12 formula units between the two faces of a film of the insulator. The film was melted and quenched alone by the learned potential PET-MAD, with every mass set to 25 u, and four hydrogens on each face, which extra anions balance (two H₂O in an oxide). Restraints kept it within 21 Å, the anions apart, and each hydrogen on an anion near its face. That potential, with D3's dispersion, laid the sheet on the film and set the stack's height. Then r²SCAN+rVV10 relaxed its atoms for up to about eight steps at Γ, and r²SCAN at one other k-point lined up the sheet and the film's middle by the potentials at their atoms. The insulator's edges are medians over 6 cells of the glass alone, which PET-MAD quenched and r²SCAN relaxed. They are from PBE0 with 1/ε∞ of exact exchange, in one snapshot of PET-MAD's zero-point and 300 K vibrations. The sheet is cut from the 2H crystal, as r²SCAN+rVV10 relaxes that. Its edges are the free sheet's in HSE06, each moved as spin–orbit coupling moves r²SCAN's. The code is our DFT code, but for the crystal, the spin–orbit shifts and the glass's ε∞, which are VASP's.", "check_against_measurements": {"summary": "This method failed its check, against 20 barriers for holes by photoemission on MoS₂ and WS₂ of one or more layers. A change of insulator was 1.31 eV off (root mean square), where 0.5 was allowed and predicting no change gives 1.28. The values were 1.0 eV off, and the worst, one each of TiO₂ and ZnO, 2.5 eV. Three changes of channel on silica were 0.95 eV off, against 0.57. Six conduction edges by internal photoemission were from 0.4 eV too low to 1.4 eV too high. These figures are from before hydrogen was tethered to the anions in the melt. The channel's gap, which the barrier for electrons subtracts, is unchecked, as are the density, the permittivity and the bonds.", "properties": {}}, "caveats": ["The barriers rest on the dipoles of the film's faces, which the potential and the assumed amount of hydrogen set, and the standard errors leave that out. The potential feels no long-range field, and nothing keeps a film unpolarised. So a stack's barriers are for the film's middle, between faces whose own can differ by 2 eV. An insulator that is grown on a sheet may meet it quite differently, and its screening of the sheet's gap isn't included.", "A stack has a gap if r²SCAN gives it over 0.3 eV at its one k-point. The others are averaged in, and the mean is unsound if they are the majority.", "By our own rule, a cell is partly crystallised if its cations' strongest Bragg peak is over half a perfect crystal's. Glassy ones have 0.15 to 0.4 of it, and some lie between.", "The hybrid's gaps of these glasses can miss those of real films by about 2 eV either way. Silica's is 9.9 eV against a measured 8.9 (Afanas'ev and Stesmans, 2000).", "The quick quench leaves defects in some films, such as molecules of water, or silicon with under four anions."], "this_stack": {"electron_barrier_ev": 2.24, "hole_barrier_ev": 2.35, "r2scan_gap_at_one_k_point_ev": 2.002}, "mean_of_all_stacks": {"electron_barrier_ev": 1.876, "hole_barrier_ev": 2.715, "percent_with_a_gap": 100.0}, "partly_crystallised": false, "strongest_bragg_peak_of_the_cations": 0.34, "closest_pair_across_without_hydrogen": {"atoms": "Se–O", "angstrom": 3.06}, "hydrogens_on_no_anion": 0, "oxygens_with_two_or_more_hydrogens": 0, "quench_ps": 13.8, "structure_from_learned_potential": {"lattice_angstrom": [[11.46, 0.0, 0.0], [-5.73, 9.924, 0.0], [0.0, 0.0, 23.785]], "sites_fractional": [["Mo", 0.1552, 0.6762, 0.0677], ["Se", 0.8227, 0.3439, 0.9974], ["Se", 0.8216, 0.3428, 0.1366], ["Mo", 0.3207, 0.009, 0.0668], ["Se", 0.9886, 0.6773, 0.9982], ["Se", 0.9879, 0.6755, 0.1373], ["Mo", 0.1562, 0.1767, 0.0672], ["Se", 0.8205, 0.8434, 0.9998], ["Se", 0.8217, 0.8436, 0.1383], ["Mo", 0.3221, 0.5102, 0.0679], ["Se", 0.9886, 0.1761, 0.9979], ["Se", 0.9905, 0.1771, 0.1364], ["Mo", 0.4876, 0.8422, 0.0675], ["Se", 0.1559, 0.5102, 0.9981], ["Se", 0.1544, 0.5093, 0.1373], ["Mo", 0.4882, 0.3446, 0.0668], ["Se", 0.1534, 0.0082, 0.9977], ["Se", 0.1557, 0.0103, 0.1372], ["Mo", 0.6544, 0.6765, 0.0686], ["Se", 0.322, 0.3446, 0.9974], ["Se", 0.3222, 0.3434, 0.137], ["Mo", 0.8222, 0.0103, 0.068], ["Se", 0.4889, 0.6763, 0.9981], ["Se", 0.4873, 0.6766, 0.1379], ["Mo", 0.6555, 0.1774, 0.0664], ["Se", 0.3215, 0.8421, 0.9977], ["Se", 0.3213, 0.8434, 0.137], ["Mo", 0.8215, 0.5099, 0.0674], ["Se", 0.4877, 0.1765, 0.9971], ["Se", 0.4877, 0.1775, 0.1346], ["Mo", 0.988, 0.843, 0.0683], ["Se", 0.6557, 0.5119, 0.9979], ["Se", 0.655, 0.5093, 0.1371], ["Mo", 0.9888, 0.3431, 0.0675], ["Se", 0.6551, 0.0089, 0.9979], ["Se", 0.6543, 0.0111, 0.1357], ["Al", 0.1396, 0.7137, 0.5377], ["Hf", 0.5385, 0.2641, 0.3003], ["Hf", 0.635, 0.8492, 0.3418], ["O", 0.5586, 0.7229, 0.7061], ["O", 0.1248, 0.3368, 0.5164], ["O", 0.6032, 0.4539, 0.2793], ["O", 0.9711, 0.6557, 0.5717], ["O", 0.4865, 0.8279, 0.6056], ["O", 0.3027, 0.5036, 0.7019], ["Hf", 0.7713, 0.1706, 0.2947], ["O", 0.6735, 0.03, 0.6897], ["O", 0.1262, 0.303, 0.4001], ["O", 0.9377, 0.5351, 0.4249], ["O", 0.6845, 0.0616, 0.4719], ["O", 0.6208, 0.2241, 0.4426], ["Hf", 0.5212, 0.3286, 0.4465], ["Hf", 0.3456, 0.6099, 0.3501], ["O", 0.6745, 0.0515, 0.3661], ["O", 0.1716, 0.618, 0.6001], ["O", 0.2818, 0.8817, 0.3869], ["O", 0.1708, 0.2538, 0.7059], ["O", 0.3254, 0.285, 0.4591], ["O", 0.3883, 0.2367, 0.6954], ["O", 0.1134, 0.7958, 0.4725], ["O", 0.4702, 0.0975, 0.6444], ["Hf", 0.8501, 0.1314, 0.4174], ["Hf", 0.7499, 0.5278, 0.5706], ["Hf", 0.9593, 0.9383, 0.358], ["O", 0.3497, 0.1195, 0.264], ["O", 0.086, 0.8716, 0.328], ["O", 0.8012, 0.8116, 0.3087], ["O", 0.327, 0.948, 0.723], ["O", 0.932, 0.3211, 0.3609], ["Al", 0.8759, 0.445, 0.3576], ["Hf", 0.1913, 0.7538, 0.7486], ["O", 0.4384, 0.8688, 0.4953], ["O", 0.6544, 0.6376, 0.5968], ["O", 0.9441, 0.2584, 0.255], ["Hf", 0.0113, 0.0622, 0.6939], ["O", 0.3208, 0.544, 0.4326], ["Hf", 0.0155, 0.1279, 0.5458], ["Hf", 0.1012, 0.3842, 0.7292], ["O", 0.3219, 0.7417, 0.8003], ["O", 0.4002, 0.6051, 0.5399], ["Hf", 0.8109, 0.201, 0.6508], ["Hf", 0.4065, 0.6479, 0.7659], ["O", 0.538, 0.4722, 0.6924], ["O", 0.7709, 0.6789, 0.7601], ["O", 0.2074, 0.1638, 0.5496], ["O", 0.517, 0.4644, 0.5069], ["O", 0.194, 0.625, 0.491], ["O", 0.3892, 0.0846, 0.4692], ["O", 0.727, 0.3169, 0.3257], ["Hf", 0.7149, 0.6067, 0.3276], ["Hf", 0.0298, 0.8386, 0.6178], ["O", 0.6929, 0.1241, 0.5781], ["O", 0.3356, 0.4219, 0.6131], ["O", 0.6194, 0.7752, 0.4963], ["O", 0.6188, 0.1702, 0.2455], ["O", 0.5527, 0.6444, 0.3445], ["O", 0.1569, 0.0404, 0.4158], ["Hf", 0.0852, 0.7332, 0.389], ["Hf", 0.589, 0.326, 0.6678], ["Hf", 0.691, 0.6691, 0.6853], ["O", 0.6671, 0.4978, 0.4008], ["Al", 0.3193, 0.0677, 0.6797], ["O", 0.9632, 0.0734, 0.462], ["Hf", 0.7472, 0.2674, 0.5141], ["O", 0.741, 0.3016, 0.6927], ["Al", 0.3796, 0.6965, 0.4749], ["O", 0.4051, 0.2607, 0.3674], ["Hf", 0.2052, 0.9958, 0.5008], ["O", 0.5192, 0.6356, 0.8239], ["O", 0.0029, 0.9296, 0.5383], ["O", 0.7918, 0.5424, 0.6552], ["O", 0.1574, 0.5959, 0.3728], ["Al", 0.2281, 0.2227, 0.3985], ["O", 0.4724, 0.0874, 0.3476], ["O", 0.007, 0.3711, 0.6555], ["Hf", 0.2737, 0.0327, 0.3458], ["O", 0.1509, 0.0156, 0.6607], ["O", 0.8501, 0.3919, 0.5822], ["O", 0.2071, 0.8844, 0.5688], ["Hf", 0.8281, 0.8597, 0.4845], ["O", 0.5913, 0.3446, 0.5875], ["Hf", 0.3397, 0.6238, 0.6253], ["O", 0.7766, 0.9018, 0.4068], ["Hf", 0.4834, 0.9389, 0.673], ["O", 0.8061, 0.97, 0.5459], ["O", 0.1509, 0.1444, 0.3267], ["O", 0.8932, 0.5937, 0.3276], ["O", 0.8654, 0.7965, 0.8807], ["Al", 0.3489, 0.3693, 0.683], ["Al", 0.8129, 0.5845, 0.4473], ["Hf", 0.9806, 0.5353, 0.6464], ["O", 0.9093, 0.09, 0.3396], ["O", 0.4387, 0.772, 0.2938], ["Hf", 0.3109, 0.374, 0.5313], ["O", 0.2202, 0.463, 0.8016], ["O", 0.0713, 0.5466, 0.7289], ["O", 0.0749, 0.7837, 0.7998], ["O", 0.3405, 0.7403, 0.6922], ["Hf", 0.9231, 0.8124, 0.8023], ["O", 0.8857, 0.8558, 0.6602], ["O", 0.9697, 0.9877, 0.7699], ["O", 0.4753, 0.8016, 0.399], ["O", 0.9529, 0.1309, 0.6247], ["Hf", 0.103, 0.4535, 0.4441], ["Hf", 0.0794, 0.2811, 0.3137], ["Al", 0.5715, 0.6263, 0.5334], ["O", 0.0699, 0.7371, 0.6746], ["O", 0.693, 0.9685, 0.266], ["O", 0.7762, 0.6669, 0.5038], ["Hf", 0.4953, 0.0057, 0.4229], ["O", 0.2506, 0.4513, 0.3008], ["O", 0.9214, 0.1893, 0.7328], ["O", 0.7331, 0.435, 0.4938], ["Hf", 0.6145, 0.9352, 0.5411], ["O", 0.9024, 0.7614, 0.4108], ["O", 0.9082, 0.2966, 0.4712], ["H", 0.5586, 0.0906, 0.2246], ["H", 0.2957, 0.1407, 0.2396], ["H", 0.442, 0.7583, 0.2539], ["H", 0.7479, 0.9512, 0.2404], ["H", 0.8582, 0.1343, 0.7613], ["H", 0.8743, 0.741, 0.9085], ["H", 0.1997, 0.4872, 0.8374], ["H", 0.6074, 0.6463, 0.8188]]}, "structure_after_r2scan": {"lattice_angstrom": [[11.46, 0.0, 0.0], [-5.73, 9.924, 0.0], [0.0, 0.0, 23.785]], "sites_fractional": [["Mo", 0.2267, 0.782, 0.0701], ["Se", 0.8931, 0.4493, 0.0006], ["Se", 0.8934, 0.4482, 0.1408], ["Mo", 0.3938, 0.1155, 0.07], ["Se", 0.0592, 0.7815, 0.0006], ["Se", 0.0603, 0.7823, 0.1405], ["Mo", 0.228, 0.2838, 0.0691], ["Se", 0.8934, 0.949, 0.0003], ["Se", 0.8936, 0.9498, 0.1405], ["Mo", 0.3933, 0.6152, 0.0696], ["Se", 0.061, 0.2836, 0.9995], ["Se", 0.0627, 0.2833, 0.1393], ["Mo", 0.5606, 0.9485, 0.0696], ["Se", 0.2265, 0.6156, 0.0], ["Se", 0.227, 0.6154, 0.14], ["Mo", 0.5597, 0.4493, 0.0703], ["Se", 0.2265, 0.1147, 0.0001], ["Se", 0.2264, 0.1168, 0.1389], ["Mo", 0.7271, 0.7825, 0.0704], ["Se", 0.3947, 0.4499, 0.9994], ["Se", 0.393, 0.4492, 0.14], ["Mo", 0.8955, 0.1164, 0.0697], ["Se", 0.561, 0.782, 0.9998], ["Se", 0.559, 0.7813, 0.1396], ["Mo", 0.727, 0.2826, 0.0703], ["Se", 0.3935, 0.9487, 0.0], ["Se", 0.3938, 0.9482, 0.1395], ["Mo", 0.8931, 0.6151, 0.0709], ["Se", 0.5602, 0.2825, 0.0004], ["Se", 0.5595, 0.2831, 0.1398], ["Mo", 0.0593, 0.9483, 0.0703], ["Se", 0.7266, 0.6153, 0.0009], ["Se", 0.7262, 0.6155, 0.1407], ["Mo", 0.0602, 0.4491, 0.0702], ["Se", 0.7278, 0.1163, 0.0], ["Se", 0.7292, 0.1154, 0.1385], ["Al", 0.1269, 0.6866, 0.5383], ["Hf", 0.5176, 0.2336, 0.299], ["Hf", 0.6158, 0.8181, 0.3417], ["O", 0.5132, 0.6671, 0.688], ["O", 0.1065, 0.3091, 0.5161], ["O", 0.583, 0.4239, 0.2782], ["O", 0.9549, 0.6251, 0.5698], ["O", 0.4642, 0.8039, 0.6039], ["O", 0.275, 0.4666, 0.7014], ["Hf", 0.7494, 0.1382, 0.2936], ["O", 0.6479, 0.9963, 0.6891], ["O", 0.1039, 0.2726, 0.3994], ["O", 0.9189, 0.5052, 0.4237], ["O", 0.6658, 0.032, 0.4716], ["O", 0.6034, 0.1945, 0.4419], ["Hf", 0.4981, 0.2941, 0.446], ["Hf", 0.326, 0.5784, 0.3504], ["O", 0.6543, 0.0201, 0.3654], ["O", 0.1604, 0.5919, 0.6014], ["O", 0.2652, 0.8526, 0.3875], ["O", 0.1465, 0.2199, 0.7051], ["O", 0.3032, 0.2555, 0.4584], ["O", 0.363, 0.2029, 0.6958], ["O", 0.0967, 0.7677, 0.4728], ["O", 0.4453, 0.0686, 0.6431], ["Hf", 0.8307, 0.1017, 0.417], ["Hf", 0.7323, 0.4962, 0.5702], ["Hf", 0.9403, 0.9079, 0.3574], ["O", 0.3281, 0.0859, 0.2646], ["O", 0.0681, 0.8415, 0.329], ["O", 0.7812, 0.781, 0.3089], ["O", 0.301, 0.9171, 0.7217], ["O", 0.9106, 0.2903, 0.3594], ["Al", 0.8544, 0.4141, 0.3567], ["Hf", 0.163, 0.7243, 0.7477], ["O", 0.4191, 0.8403, 0.4947], ["O", 0.6343, 0.6031, 0.5947], ["O", 0.922, 0.223, 0.2539], ["Hf", 0.9862, 0.0288, 0.6924], ["O", 0.3024, 0.5126, 0.4327], ["Hf", 0.9962, 0.1, 0.545], ["Hf", 0.0768, 0.3499, 0.7287], ["O", 0.2852, 0.7042, 0.8016], ["O", 0.3857, 0.5759, 0.5394], ["Hf", 0.7882, 0.1701, 0.6506], ["Hf", 0.3715, 0.6169, 0.7635], ["O", 0.5171, 0.4355, 0.6926], ["O", 0.7366, 0.6584, 0.7611], ["O", 0.1884, 0.1356, 0.5492], ["O", 0.4984, 0.4318, 0.5053], ["O", 0.177, 0.5962, 0.4906], ["O", 0.3712, 0.0605, 0.4676], ["O", 0.7066, 0.2863, 0.3239], ["Hf", 0.6936, 0.5747, 0.3271], ["Hf", 0.0062, 0.8066, 0.6164], ["O", 0.6721, 0.0928, 0.5779], ["O", 0.3212, 0.392, 0.613], ["O", 0.6016, 0.7463, 0.4953], ["O", 0.5917, 0.1332, 0.2456], ["O", 0.5333, 0.6135, 0.3451], ["O", 0.1363, 0.01, 0.4164], ["Hf", 0.0683, 0.7039, 0.3897], ["Hf", 0.5636, 0.2891, 0.6661], ["Hf", 0.6664, 0.6317, 0.6825], ["O", 0.6474, 0.466, 0.4002], ["Al", 0.2932, 0.0358, 0.6784], ["O", 0.9447, 0.0452, 0.4613], ["Hf", 0.7275, 0.237, 0.5141], ["O", 0.7138, 0.2658, 0.6924], ["Al", 0.3636, 0.6682, 0.474], ["O", 0.3841, 0.2295, 0.3669], ["Hf", 0.187, 0.9677, 0.5013], ["O", 0.5137, 0.6392, 0.8133], ["O", 0.9845, 0.9011, 0.5375], ["O", 0.7723, 0.5141, 0.6543], ["O", 0.1408, 0.5676, 0.373], ["Al", 0.2055, 0.1916, 0.3984], ["O", 0.4547, 0.0597, 0.3479], ["O", 0.9857, 0.3379, 0.6556], ["Hf", 0.2555, 0.0032, 0.3469], ["O", 0.126, 0.9843, 0.6585], ["O", 0.8332, 0.3602, 0.5825], ["O", 0.1893, 0.8566, 0.5691], ["Hf", 0.8098, 0.8299, 0.4834], ["O", 0.5749, 0.3106, 0.5853], ["Hf", 0.339, 0.598, 0.6273], ["O", 0.7576, 0.8729, 0.4065], ["Hf", 0.4595, 0.9103, 0.6712], ["O", 0.7881, 0.9412, 0.5445], ["O", 0.13, 0.1132, 0.327], ["O", 0.8719, 0.5633, 0.3272], ["O", 0.8523, 0.7842, 0.8835], ["Al", 0.3256, 0.3356, 0.6831], ["Al", 0.7932, 0.5538, 0.4466], ["Hf", 0.9716, 0.5082, 0.6435], ["O", 0.8888, 0.0589, 0.3392], ["O", 0.42, 0.7436, 0.2953], ["Hf", 0.2935, 0.3471, 0.5306], ["O", 0.1994, 0.4341, 0.8016], ["O", 0.0531, 0.5171, 0.7273], ["O", 0.0409, 0.7512, 0.7965], ["O", 0.3224, 0.7128, 0.6946], ["Hf", 0.8942, 0.7863, 0.8034], ["O", 0.8619, 0.8223, 0.659], ["O", 0.9474, 0.9604, 0.7692], ["O", 0.4569, 0.7697, 0.4001], ["O", 0.9295, 0.0992, 0.6236], ["Hf", 0.0838, 0.423, 0.445], ["Hf", 0.0586, 0.2496, 0.3128], ["Al", 0.5579, 0.5957, 0.5301], ["O", 0.0492, 0.7076, 0.6731], ["O", 0.6731, 0.9361, 0.2648], ["O", 0.753, 0.635, 0.5028], ["Hf", 0.4778, 0.9769, 0.4221], ["O", 0.23, 0.4201, 0.3013], ["O", 0.896, 0.1561, 0.7315], ["O", 0.7194, 0.4065, 0.493], ["Hf", 0.5964, 0.9057, 0.5401], ["O", 0.8836, 0.7324, 0.4114], ["O", 0.8889, 0.2661, 0.4711], ["H", 0.5259, 0.0506, 0.2275], ["H", 0.2707, 0.1054, 0.2414], ["H", 0.4224, 0.7361, 0.255], ["H", 0.7354, 0.9225, 0.2423], ["H", 0.8344, 0.1012, 0.7607], ["H", 0.8991, 0.7667, 0.9129], ["H", 0.1772, 0.4636, 0.8358], ["H", 0.5945, 0.6361, 0.8035]]}, "definitions": "The barrier for holes is the channel's valence edge less the insulator's, and that for electrons is the insulator's conduction edge less the channel's. By our own rule, the glass's valence edge passes over one filled level for every 20 anions, which in oxides usually puts it 0.2 to 0.7 eV under the highest, and with nitrogen can put it further. Its conduction edge passes over up to as many empty levels that are spread over fewer than ten atoms.", "run_times": ["r²SCAN and HSE06 on the channel in our DFT code, 2 runs (3 to 12 atoms): 10 to 58 s each on 16 vCPUs (AMD EPYC).", "melt, quench and vibrations of the glass with PET-MAD, 6 runs (116 atoms): 1,861 to 2,797 s each on 4 vCPUs (AMD EPYC).", "r²SCAN relaxation of the glass in our DFT code, 6 runs (116 atoms): 190 to 754 s each on 16 vCPUs (AMD EPYC, Intel Xeon).", "levels of the glass in our DFT code, once with HSE06 and twice with dielectric-dependent PBE0, 6 runs (116 atoms): 586 to 992 s each on 16 vCPUs (AMD EPYC, Intel Xeon).", "melt and quench of the film with PET-MAD, 16 runs (128 atoms): 2,129 to 2,770 s each on 4 vCPUs (AMD EPYC).", "relaxation of the sheet on the film with PET-MAD and D3, 16 runs (164 atoms): 419 to 1,686 s each on 4 vCPUs (AMD EPYC).", "r²SCAN+rVV10 relaxation of the stack in our DFT code, 16 runs (164 atoms): 115 to 272 s each on 16 vCPUs (AMD EPYC)."]}